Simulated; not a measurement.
{"formula": "Ba4AgAuO6", "space_group": "Cmcm", "property": "point defect", "of": {"defect": "Sr on Ag's site"}, "method": {"name": "r²SCAN supercell at one k-point, searched from several starting structures in PBEsol, corrected for its size, and set against HSE06's band edges", "program": "VASP 6.6.1, with our DFT code for the band edges and the permittivity, and pydefect 0.10.1 for the correction"}, "notes": ["Charges from +1 to −1 were calculated, in a supercell of 72 atoms whose images lie 10.9 Å apart. There, at one mean-value k-point, away from Γ, VASP relaxed twelve defect structures with PBEsol, and then, with r²SCAN, the best at each charge that the defect held. A relaxation stops, often at its first step in the second functional, once it is predicted to gain under 4 meV more in the first or 8 meV in the second, and that gain is counted. One that runs out of steps may have up to 50 meV left. The size correction (after Kumagai and Oba) uses a static permittivity of 12 to 20 by axis.", "O₂ is taken as no richer than at 1000 K and 1 bar, and all else is at 0 K.", "The remaining notes are on the crystal's structure and ground state.", "r²SCAN puts Cu's and Ag's filled d levels too high, so such a compound's gap is typically 0.8 to 1.5 eV too narrow, and can close."], "caution": "Some of these results are doubtful; see the notes after them.", "structure": {"cell": {"a": 13.258, "b": 5.807, "c": 11.431}, "sites": [["Ag", "4c", 0, 0.4052, 0.25], ["Ba", "8e", 0.3536, 0, 0], ["Ba", "8g", 0.1457, 0.9338, 0.25], ["Au", "4a", 0, 0, 0], ["O", "8e", 0.1538, 0, 0], ["O", "8f", 0, 0.27, 0.6089], ["O", "8g", 0.1598, 0.4022, 0.25]], "relaxed_in": "r²SCAN", "starting_structure": "a measured one from the Crystallography Open Database"}, "values": {"host_band_gap_eV": 3.06, "stable_charges": null, "transition_levels": [{"charges": "+1/0", "above_valence_band_eV": null, "below_conduction_band_eV": null}, {"charges": "0/-1", "above_valence_band_eV": null, "below_conduction_band_eV": null}], "formation_energy_with_fermi_level_at_valence_band_top_eV": {"+1": 0.24, "0": null, "-1": 4.58}, "formation_energy_with_fermi_level_in_mid_gap_eV": null, "growth_for_these_energies": {"favours_the_defect": "most", "chemical_potentials_from_elements_at_0_K_eV": {"Sr": -4.67, "Ag": -0.01}, "in_equilibrium_with": ["solid Ba₉Au₂O₁₂ from the Materials Project", "solid Ag₃Au from the Materials Project", "solid SrO from the Materials Project"]}, "unpaired_electrons": {"+1": 0, "0": 1, "-1": 0}}, "ground_state": {"method": "r²SCAN", "program": "our DFT code", "energy_above_hull_meV_per_atom": 0, "magnetic_order": "none"}, "notes_on_the_results": {"notes": ["Aligned by the mean electrostatic potential, HSE06's valence-band top lies 0.54 eV below r²SCAN's, and its conduction-band bottom 0.34 eV above r²SCAN's, whose gap is 2.18 eV with the supercell's settings. These values leave out spin–orbit coupling, which hardly changes the ground state's gap. Unless it is said below, a deep level stays put while those edges move, so its depth changes by that edge's shift.", "The charges' crossing (+1/−1) lies 2.17 eV above the valence-band top.", "At a charge of +1, it has 4 O at 2.29 to 2.33 Å, where Ag had 4 O at 2.12 to 2.48 Å. At a charge of −1, it has 4 O at 2.26 to 2.34 Å, where Ag had 4 O at 2.12 to 2.48 Å. At a charge of 0 the defect has the localised electron. 39% of its orbital is on one Au, with 42% in all on three O nearby. The Au's 4 bonds to O, of 1.99 to 2.04 Å, lengthen by between 0.06 and 0.21 Å.", "The following capture's numbers are only for information, and aren't settled, since the energy of one of its two charges isn't. At a charge of 0 the defect can capture a hole from the valence-band top, which frees 1.96 eV. The atoms then move, by 3.7 amu^½ Å in mass-weighted distance, and give 0.88 eV to phonons, so the emission peaks at 1.08 eV. Of that relaxation, 0.16 eV is the correction for the cell's size, mostly for the ions' polarisation beyond it. The motion and its forces are only those within the cell. By the forces that set off that motion, the phonons' mean energy is 47 meV, and so the Huang–Rhys factor is 19. That makes the band 0.48 eV wide at half its height in the cold, and 0.56 eV at 300 K. The two states' parabolas cross 0.34 eV up, which is the classical barrier to capture without light. Any error in HSE06's gap passes into these energies.", "At a charge of 0 the electron is loosely trapped. In our tests such ones came out up to 1.1 eV deeper than in HSE06, so that charge's energy and levels aren't settled. That charge may be the lowest in mid-gap, so the energy there isn't settled.", "These numbers aren't settled, and are only for information. The charges that came out stable are +1, 0 and −1. With the Fermi level at the valence-band top, the formation energy came out at 2.19 eV at a charge of 0. A localised carrier's energy is from an orbital of the distorted cell without it, and moves with its band edge from r²SCAN to HSE06. Counted from the valence-band top, the runs put the level (+1/0) at 1.96 eV and the level (0/−1) at 2.39 eV. In mid-gap the formation energy came out at 1.77 eV.", "Only the nearest neighbours are listed, so longer bonds may be left out. HSE06 often makes so wide a gap too narrow, by a few tenths of an eV or, in the widest, by over 2 eV, so levels may lie further from one edge or both than is given, and one just inside the true gap may be missed. The edges' error also passes into the formation energies of charged states, and of those with a shallow or localised carrier."], "on_the_method": {"known_error": "Twenty donors' levels were 0.15 eV from measured ones on average, but the seven deeper than 0.1 eV were 0.4 off and the worst 1.4; formation energies were 0.5 eV off for Schottky and Frenkel pairs, nearly all in halides, and a like calculation of neutral oxygen vacancies was 0.8 eV off."}}, "run_times": {"this_property": ["Our DFT code, r²SCAN single point (24 atoms, 24 k-points): 23 s on 4 vCPUs (AMD EPYC).", "Our DFT code, HSE06 single point with band energies (24 atoms, 24 k-points, bands at 5 k-points): 4.9 min on 16 vCPUs (AMD EPYC).", "Our DFT code, r²SCAN single point with band energies (24 atoms, 75 k-points, bands at 4 k-points): 11 s on 16 vCPUs (AMD EPYC).", "Our DFT code, r²SCAN DFPT Γ-point phonons, permittivity and Born charges with their ground state (24 atoms, 40 k-points, further k-points of its own for the field's response): 8.4 min on 16 vCPUs (Intel Xeon).", "pydefect, finite-size charge corrections, 21 runs: 2 to 5 s each on 4 vCPUs (AMD EPYC), summing to 64 s.", "Its runs, timed or not, include those on the perfect crystal, and any on an element, but not those behind its hull of competing phases."]}}